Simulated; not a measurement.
{"subject": "A step of wet etching: the Si–H bond of Si(OSiH₃)₃–H, attacked in water by water, helped by NH₃, with 3 further water molecules", "context": "The cluster is a free molecule that stands for one site of silicon's native oxide, with no lattice to hold it. The etchant is met in ammonia and the SC-1 clean. Clusters and etchants are crossed systematically, so this needn't be a workable etch, and one step's rate isn't a film's etch rate.", "cluster_smiles": "[SiH3]O[Si:1](O[SiH3])(O[SiH3])[H:2]", "etchant_smiles": "[OH2:3].N", "numbered_atoms": "1 is the centre, 2 leaves it, and 3 or an atom like it attacks. Protons on N, O, S and halogens are free to move, so the names are of the starting forms.", "total_charge": 0, "method": {"search": "A learned potential (OrbMol-v2), with a correction for the solvent that we fitted to DFT, searched at random for the complexes, intermediates and saddles, with protons passing directly or by way of the other molecules. It kept only paths on which the named etchant breaks the named bond, though a water may bind the centre too, and which leave the cluster's other bonds whole. So an attack by another of the molecules, on another bond or on a capping group may be faster. Most of that search ran on a quicker network that we taught to copy the potential, which then refined the lowest. All structures are closed shells, so no path by way of radicals, or of the solid's own electrons and holes, was searched.", "structures_and_vibrations": "B3LYP-D4 in PySCF, in a C-PCM continuum of water with SMD's radii (but at least 2 Å for metals), then converged the lowest candidates, followed each saddle downhill to both its ends by relaxations in short steps, and gave the vibrations, by differences of its forces. Its basis is def2-SVP on H to F, and def2-TZVP on heavier atoms without the main groups' f functions, with diffuse functions on N, chalcogens and halogens. Every structure, vibration and energy here is from DFT or beyond. ", "energies": "Final energies are single points by PySCF, in the def2-TZVPD basis with density fitting, in SMD's continuum of water at 25 °C, with SMD18's radii for Br and I and at least 2 Å for each metal. Elements past Kr have def2's scalar-relativistic core potentials, and there is no other relativity, no spin–orbit coupling and no counterpoise correction. The second continuum is C-PCM, with 1.2 times the van der Waals radii (1.32 Å for H, and at least 2.4 Å for metals) and no surface tensions. The values in a vacuum are on the same structures. There most ions with two or more negative charges don't bind their last electrons, which only the basis holds in. CCSD(T) is a composite estimate of its basis limit in a vacuum, with ωB97M-V's solvation energy added: Hartree–Fock in quadruple zeta, MP2's correlation extrapolated from triple and quadruple zeta (both by PySCF), and Psi4's DLPNO-CCSD(T) less its local MP2 in triple zeta, with its normal cut-offs, but for a tight one on pairs and looser ones on triples. The bases are jun-cc-pV(n+d)Z for H, B to F and Al to Cl, cc-pwCVnZ for the d block, and aug-cc-pwCVnZ less its highest diffuse shell for the heavier p block, with core potentials from Cu on. The d block's outer cores and the heavier p block's d shells are correlated, and other cores are frozen. On 14 small reactions of ours, the local approximation was 0.014 eV (0.6% of their mean size) from canonical CCSD(T) on average, and at most 0.04 eV (3%), and bound every complex a little too weakly.", "charges_and_bond_orders": "Charges, Wiberg's bond orders (both in intrinsic atomic orbitals) and frontier levels are ωB97M-V's in SMD. Atoms are numbered by their lines in that point's own structure, and angles are in degrees.", "free_energies": "A free energy adds to each method's energy the zero-point and thermal terms of a rigid rotor and harmonic oscillator, with Grimme's free-rotor entropy for soft modes, at 1 mol/L. Each state is the lowest arrangement that was found for it, with no symmetry number or entropy of conformers, so values are for one bond. Changes of conformer and of hydrogen bonds, the moves of protons away from an intermediate's centre or within the reactants' and products' complexes, and a metal's uptake of water are all taken to be fast.", "barriers_and_rates": "The barrier is the largest rise in free energy along the path, from the separate reactants, their complex, or any intermediate that is reached before that rise's top. B3LYP-D4, with estimated thermal terms, judges which minima off the path are so reached. But where such a minimum seemed deep enough to raise the barrier, and its way in lay within about 30 kJ/mol of that top, ωB97M-V at 25 °C settles it for all methods. Every method's barrier is along the path that is lowest by ωB97M-V, which needn't be its own lowest. Rates are Eyring's, with no tunnelling or recrossing. The continuum is that of pure water at 25 °C at every temperature, which is a rough stand-in for a hot or concentrated bath, and its own entropy is counted in the energy. Bringing molecules together costs a gas's entropy here, so a barrier from the separate reactants probably grows too fast with temperature, by roughly 15 kJ/mol in 100 K, and these rates give no reliable activation energy."}, "known_errors": "These calculations missed their check against measurements, in every method. On 31 measured rates of molecules in water, ωB97M-V's barriers are 13 kJ/mol (17%) off on average, which is over a hundredfold in rate. It orders 49 of 53 clearly different pairs of molecules' rates rightly, but its differences are about as far off as the measured ones are large. Against 19 etch rates of Si, Ge and their compounds, each taken as one site's barrier, it's 27 kJ/mol (30%) off, and orders only 16 of 21 clear pairs rightly, so it doesn't predict selectivities. Its 22 activation energies are 30 kJ/mol (51%) too low on average. No molecule tested an oxidation, fluoride's attack on Si, or any bond of Si or Ge but Si–O, and nothing tested HfO₂, ZrO₂, a low-k film or any III–V compound but AlN. For Si–Si and Si–H bonds, ωB97M-V's barriers are 4 kJ/mol (5%) off on average against five etch rates of silicon, in baths with no oxidant. Water's own path also runs in such a bath, so a barrier above water's doesn't mean that this etchant slows the step. In our own tests, three new searches in place of the one, with an earlier and less thorough way of following them up, moved 102 barriers by 4 kJ/mol (6%) on average, 13 of them by over 10, and by at most 26. Converging and vibrating the structures again in a triple-zeta basis on every atom moved 21 smaller cases' barriers by 1.2 kJ/mol (1.4%) on average, and by at most 4. The forces leave out the grid's response. Adding it, on a finer grid, moved 34 structures' free energies by 0.3 kJ/mol on average (0.4% of a typical barrier), and by at most 3.", "separate_reactants": {"about": "The zero of every level is the cluster alone at 1 mol/L, and the etchant together with its waters at 1 mol/L, each in the continuum.", "cluster": {"centre": "Si3", "centre's_charge": 1.69, "centre's_neighbours": [{"atoms": "Si3–H11", "group": "H, which leaves", "length_ang": 1.463, "bond_order": 0.85, "charge": -0.19}, {"atoms": "Si3–O2", "group": "O(Si)", "length_ang": 1.627, "bond_order": 0.73, "charge": -1.02, "hydrogen_bonds_accepted": 0, "angle_from_the_leaving_atom": 109}, {"atoms": "Si3–O4", "group": "O(Si)", "length_ang": 1.628, "bond_order": 0.73, "charge": -1.02, "hydrogen_bonds_accepted": 0, "angle_from_the_leaving_atom": 109}, {"atoms": "Si3–O6", "group": "O(Si)", "length_ang": 1.628, "bond_order": 0.73, "charge": -1.02, "hydrogen_bonds_accepted": 0, "angle_from_the_leaving_atom": 109}], "highest_filled_eV": -10.949, "lowest_empty_eV": 0.882}, "etchant_with_its_waters": {"molecules": "NH₃ + 4 H₂O", "highest_filled_eV": -10.638, "imaginary_modes_counted_as_real_per_cm": ["34i"]}}, "mechanism": "associative: the centre takes a new group, and the bond breaks afterwards", "lowest_path_found": [{"point": "the reactants' complex", "molecules": "Si₄H₁₀O₃ + NH₃ + 4 H₂O", "free_energy_at_25_C_kJ_per_mol": {"ωB97M-V": 38.2, "PBE0-D3(BJ)": 35.2, "r²SCAN-D4": 34.7, "LC-ωPBE-D3(BJ)": 37.7, "ωB97M-V in C-PCM": 46.2}, "energy_without_thermal_terms_by_ωB97M-V_kJ_per_mol": -28.6, "centre": "Si3", "centre's_charge": 1.69, "centre's_neighbours": [{"atoms": "Si3–H8", "group": "H, which leaves", "length_ang": 1.468, "bond_order": 0.84, "charge": -0.2}, {"atoms": "Si3–O2", "group": "O(Si)", "length_ang": 1.622, "bond_order": 0.74, "charge": -1.01, "hydrogen_bonds_accepted": 0, "angle_from_the_leaving_atom": 111}, {"atoms": "Si3–O4", "group": "O(Si)", "length_ang": 1.623, "bond_order": 0.74, "charge": -1.01, "hydrogen_bonds_accepted": 0, "angle_from_the_leaving_atom": 110}, {"atoms": "Si3–O6", "group": "O(Si)", "length_ang": 1.636, "bond_order": 0.71, "charge": -1.01, "hydrogen_bonds_accepted": 1, "angle_from_the_leaving_atom": 110}]}, {"point": "saddle 1", "what": "Between the two ends of its descents, Si3–O9 forms and H25 moves from O9 to N10.", "unstable_mode_per_cm": "428i", "that_mode_mostly_changes": ["N10–H25", "O9–H25"], "free_energy_at_25_C_kJ_per_mol": {"ωB97M-V": 58.1, "PBE0-D3(BJ)": 56.5, "r²SCAN-D4": 49.0, "LC-ωPBE-D3(BJ)": 54.0, "ωB97M-V in C-PCM": 63.2}, "energy_without_thermal_terms_by_ωB97M-V_kJ_per_mol": -7.7, "centre": "Si3", "centre's_charge": 1.61, "centre's_neighbours": [{"atoms": "Si3–H8", "group": "H, which leaves", "length_ang": 1.47, "bond_order": 0.83, "charge": -0.21}, {"atoms": "Si3–O2", "group": "O(Si)", "length_ang": 1.658, "bond_order": 0.69, "charge": -1.01, "hydrogen_bonds_accepted": 0, "angle_from_the_leaving_atom": 122}, {"atoms": "Si3–O4", "group": "O(Si)", "length_ang": 1.654, "bond_order": 0.69, "charge": -1.0, "hydrogen_bonds_accepted": 0, "angle_from_the_leaving_atom": 119}, {"atoms": "Si3–O6", "group": "O(Si)", "length_ang": 1.738, "bond_order": 0.56, "charge": -1.01, "hydrogen_bonds_accepted": 1, "angle_from_the_leaving_atom": 94}, {"atoms": "Si3–O9", "group": "OH₂", "length_ang": 2.013, "bond_order": 0.34, "charge": -0.73, "hydrogen_bonds_accepted": 1, "angle_from_the_leaving_atom": 83}], "other_changing_bonds": [{"atoms": "O9–H25", "length_ang": 1.143, "bond_order": 0.5}, {"atoms": "N10–H25", "length_ang": 1.378, "bond_order": 0.36}]}, {"point": "intermediate 1", "what": "an adduct", "molecules": "Si₄H₁₁O₄⁻ + NH₄⁺ + 3 H₂O", "free_energy_at_25_C_kJ_per_mol": {"ωB97M-V": 38.6, "PBE0-D3(BJ)": 38.8, "r²SCAN-D4": 30.1, "LC-ωPBE-D3(BJ)": 38.0, "ωB97M-V in C-PCM": 44.2}, "energy_without_thermal_terms_by_ωB97M-V_kJ_per_mol": -46.7, "centre": "Si3", "centre's_charge": 1.61, "centre's_neighbours": [{"atoms": "Si3–H8", "group": "H, which leaves", "length_ang": 1.487, "bond_order": 0.79, "charge": -0.25}, {"atoms": "Si3–O2", "group": "O(Si)", "length_ang": 1.828, "bond_order": 0.49, "charge": -1.01, "hydrogen_bonds_accepted": 1, "angle_from_the_leaving_atom": 90}, {"atoms": "Si3–O4", "group": "O(Si)", "length_ang": 1.785, "bond_order": 0.51, "charge": -1.02, "hydrogen_bonds_accepted": 1, "angle_from_the_leaving_atom": 91}, {"atoms": "Si3–O6", "group": "O(Si)", "length_ang": 1.672, "bond_order": 0.67, "charge": -1.01, "hydrogen_bonds_accepted": 0, "angle_from_the_leaving_atom": 119}, {"atoms": "Si3–O13", "group": "OH", "length_ang": 1.694, "bond_order": 0.68, "charge": -0.88, "hydrogen_bonds_accepted": 1, "angle_from_the_leaving_atom": 120}]}, {"point": "saddle 2", "what": "Between the two ends of its descents, Si3–H8 breaks and H25 moves from N10 to H8.", "unstable_mode_per_cm": "967i", "that_mode_mostly_changes": ["N10–H25", "H8–H25"], "free_energy_at_25_C_kJ_per_mol": {"ωB97M-V": 82.2, "PBE0-D3(BJ)": 73.6, "r²SCAN-D4": 59.1, "LC-ωPBE-D3(BJ)": 82.2, "ωB97M-V in C-PCM": 86.9}, "energy_without_thermal_terms_by_ωB97M-V_kJ_per_mol": 15.4, "centre": "Si3", "centre's_charge": 1.81, "centre's_neighbours": [{"atoms": "Si3–H8", "group": "H₂, which leaves", "length_ang": 1.936, "bond_order": 0.24, "charge": -0.29}, {"atoms": "Si3–O2", "group": "O(Si)", "length_ang": 1.685, "bond_order": 0.63, "charge": -1.02, "hydrogen_bonds_accepted": 0, "angle_from_the_leaving_atom": 178}, {"atoms": "Si3–O4", "group": "O(Si)", "length_ang": 1.652, "bond_order": 0.69, "charge": -1.01, "hydrogen_bonds_accepted": 0, "angle_from_the_leaving_atom": 81}, {"atoms": "Si3–O6", "group": "O(Si)", "length_ang": 1.65, "bond_order": 0.68, "charge": -1.02, "hydrogen_bonds_accepted": 0, "angle_from_the_leaving_atom": 83}, {"atoms": "Si3–O12", "group": "OH", "length_ang": 1.651, "bond_order": 0.74, "charge": -0.89, "hydrogen_bonds_accepted": 1, "angle_from_the_leaving_atom": 83}], "other_changing_bonds": [{"atoms": "H8–H25", "length_ang": 0.993, "bond_order": 0.45}, {"atoms": "N10–H25", "length_ang": 1.343, "bond_order": 0.4}]}, {"point": "the products' complex", "molecules": "Si₄H₉O₄⁻ + NH₄⁺ + H₂ + 3 H₂O", "free_energy_at_25_C_kJ_per_mol": {"ωB97M-V": -59.0, "PBE0-D3(BJ)": -57.1, "r²SCAN-D4": -72.8, "LC-ωPBE-D3(BJ)": -60.1, "ωB97M-V in C-PCM": -57.5}, "energy_without_thermal_terms_by_ωB97M-V_kJ_per_mol": -109.8, "centre": "Si3", "centre's_charge": 1.87, "centre's_neighbours": [{"atoms": "Si3–H8", "group": "H₂, which leaves", "length_ang": 3.638, "bond_order": 0, "charge": 0.0}, {"atoms": "Si3–O2", "group": "O(Si)", "length_ang": 1.642, "bond_order": 0.69, "charge": -1.01, "hydrogen_bonds_accepted": 0}, {"atoms": "Si3–O4", "group": "O(Si)", "length_ang": 1.646, "bond_order": 0.68, "charge": -1.02, "hydrogen_bonds_accepted": 0}, {"atoms": "Si3–O6", "group": "O(Si)", "length_ang": 1.663, "bond_order": 0.65, "charge": -1.01, "hydrogen_bonds_accepted": 1}, {"atoms": "Si3–O13", "group": "O", "length_ang": 1.576, "bond_order": 0.99, "charge": -1.08, "hydrogen_bonds_accepted": 2}]}], "barrier": {"at_25_C_kJ_per_mol": {"ωB97M-V": 82.2, "PBE0-D3(BJ)": 73.6, "r²SCAN-D4": 59.1, "LC-ωPBE-D3(BJ)": 82.2, "ωB97M-V in C-PCM": 86.9}, "range_over_the_methods_kJ_per_mol": 27.8, "that_range_as_percent_of_ωB97M-V's_barrier": 34, "by_ωB97M-V_it_runs": "from the separate reactants to saddle 2", "its_parts_by_ωB97M-V_kJ_per_mol": {"energy_in_a_vacuum": 6.3, "the_continuum": 9.1, "zero_point_energy": 2.0, "thermal_enthalpy": -4.7, "minus_T_times_entropy": 69.6}, "the_same_rise_by_the_structures'_B3LYP-D4_kJ_per_mol": 94.9}, "rates": [{"celsius": 25, "barrier_by_ωB97M-V_kJ_per_mol": 82.2, "log10_of_the_rate_per_second_with_1_mol_per_L_of_etchant": {"ωB97M-V": -1.6, "PBE0-D3(BJ)": -0.1, "r²SCAN-D4": 2.4, "LC-ωPBE-D3(BJ)": -1.6, "ωB97M-V in C-PCM": -2.4}, "log10_of_the_dilute_rate_constant_from_the_separate_reactants_by_ωB97M-V_L_per_mol_s": -1.6}, {"celsius": 80, "barrier_by_ωB97M-V_kJ_per_mol": 94.4, "log10_of_the_rate_per_second_with_1_mol_per_L_of_etchant": {"ωB97M-V": -1.1, "PBE0-D3(BJ)": 0.2, "r²SCAN-D4": 2.3, "LC-ωPBE-D3(BJ)": -1.1, "ωB97M-V in C-PCM": -1.8}}], "net_reaction": {"about": "That bond's reaction with the neutral reagent, between separate molecules in the continuum with no explicit water, each at 1 mol/L but for water, which is pure. Against eight measured equilibria, ωB97M-V's net reactions are 28 kJ/mol (109%) too favourable for the four in which HF replaces a borate's OH, and 6 (47%) off on average for the rest.", "smiles": "O + [SiH3]O[SiH](O[SiH3])O[SiH3] >> O[Si](O[SiH3])(O[SiH3])O[SiH3] + [H][H]", "free_energy_at_25_C_kJ_per_mol": {"ωB97M-V": -85.3, "PBE0-D3(BJ)": -78.4, "r²SCAN-D4": -92.1, "LC-ωPBE-D3(BJ)": -81.6, "CCSD(T)": -84.3, "ωB97M-V in C-PCM": -93.2}, "energy_without_thermal_terms_by_ωB97M-V_kJ_per_mol": -74.0}, "other_saddles_or_held_points": {"about": "These are the structures' own B3LYP-D4 energies, with no thermal terms, above the reactants' complex. None is on the paths above.", "list": [{"between": ["intermediate 1", "an intermediate with the bond broken and a new group on the centre"], "is_a_saddle": true, "energy_kJ_per_mol": 58.7, "changing_bonds_ang": ["Si–H 2.21"]}]}, "starts_in_the_search": 8469, "series": ["Si–H, with SiH₃ or OSiH₃ on the centre, in which what changes is the number of OSiH₃ groups on the centre", "Si(OSiH₃)₃–H with each etchant"], "structures_ang": {"the separate cluster": ["Si 1.276 -0.475 -2.249", "O 0.045 0.480 -1.705", "Si -1.075 0.769 -0.561", "O -0.399 1.595 0.669", "Si 0.950 1.862 1.581", "O -1.669 -0.642 -0.009", "Si -1.509 -1.902 1.044", "H 1.302 -1.741 -1.478", "H 2.558 0.246 -2.074", "H 1.051 -0.760 -3.684", "H -2.163 1.560 -1.137", "H 2.108 1.162 0.973", "H 0.714 1.347 2.949", "H 1.207 3.319 1.628", "H -1.102 -3.111 0.291", "H -2.815 -2.134 1.702", "H -0.480 -1.574 2.061"], "the reactants' complex": ["Si -0.094 -1.246 3.599", "O -0.851 -1.279 2.132", "Si -1.682 -0.494 0.982", "O -1.285 -1.102 -0.470", "Si -0.731 -2.383 -1.353", "O -1.260 1.086 1.012", "Si -1.854 2.634 1.054", "H -3.128 -0.623 1.203", "O 1.658 1.073 0.721", "N -1.000 1.296 -2.645", "O 2.989 -1.167 -1.980", "O 1.626 1.283 -2.011", "O 2.592 -1.495 0.822", "H 0.657 0.023 3.745", "H -1.106 -1.354 4.676", "H 0.831 -2.398 3.659", "H -1.845 -3.332 -1.589", "H -0.232 -1.859 -2.641", "H 0.356 -3.067 -0.614", "H -1.511 3.306 -0.219", "H -3.324 2.590 1.231", "H -1.217 3.340 2.188", "H 0.715 1.130 0.952", "H 1.672 1.210 -0.259", "H -1.456 0.632 -2.016", "H -1.451 2.202 -2.502", "H -1.220 1.003 -3.600", "H 2.515 -0.311 -2.071", "H 2.909 -1.372 -1.024", "H 2.048 2.056 -2.415", "H 0.648 1.316 -2.291", "H 2.189 -0.591 0.857", "H 1.843 -2.108 0.868"], "saddle 1": ["Si 1.004 0.320 -2.186", "O 0.051 -0.011 -0.886", "Si 0.253 0.041 0.759", "O -0.089 1.478 1.503", "Si -1.124 2.740 1.641", "O 1.972 0.294 0.712", "Si 2.909 1.560 1.170", "H 0.344 -1.177 1.576", "O -1.708 -0.415 0.754", "N -3.194 0.835 -0.852", "O 3.095 -2.255 0.278", "O 1.005 -3.509 -1.113", "O -1.604 -2.924 -0.436", "H 2.103 -0.664 -2.324", "H 0.135 0.243 -3.385", "H 1.580 1.684 -2.096", "H -0.460 3.790 2.447", "H -2.379 2.323 2.315", "H -1.459 3.283 0.301", "H 2.517 2.821 0.489", "H 4.309 1.238 0.795", "H 2.854 1.785 2.637", "H -2.125 -0.465 1.628", "H -3.920 1.392 -0.394", "H -2.400 0.157 0.047", "H -2.636 1.472 -1.427", "H -3.663 0.184 -1.488", "H 2.772 -1.343 0.437", "H 2.356 -2.690 -0.203", "H 0.078 -3.277 -0.861", "H 1.074 -3.273 -2.050", "H -1.692 -2.057 0.024", "H -1.958 -3.577 0.187"], "intermediate 1": ["Si -2.252 -2.934 -0.203", "O -1.571 -1.462 -0.013", "Si -0.201 -0.697 -0.952", "O 1.124 0.098 -1.846", "Si 1.159 0.644 -3.386", "O 0.739 -0.645 0.430", "Si 0.682 -1.264 1.945", "H -0.132 -1.892 -1.835", "O -2.833 0.300 1.673", "N 2.910 1.220 -0.031", "O -1.195 2.400 0.833", "O 1.316 2.539 1.873", "O -1.220 0.595 -1.356", "H -3.001 -3.040 -1.486", "H -1.242 -4.026 -0.184", "H -3.206 -3.160 0.914", "H 0.357 -0.226 -4.289", "H 0.638 2.032 -3.505", "H 2.568 0.645 -3.860", "H 0.414 -2.724 1.941", "H 2.019 -1.037 2.550", "H -0.330 -0.592 2.794", "H -2.679 -0.004 2.580", "H -2.389 -0.376 1.101", "H 3.524 1.891 -0.504", "H 3.485 0.497 0.411", "H 2.257 0.769 -0.720", "H -1.782 1.745 1.278", "H -1.063 1.984 -0.045", "H 0.379 2.467 1.552", "H 2.344 1.709 0.705", "H -2.141 0.423 -1.112", "H 1.321 2.121 2.747"], "saddle 2": ["Si 2.123 3.317 0.639", "O 1.640 1.774 0.395", "Si 0.235 1.005 -0.128", "O -0.612 2.352 -0.571", "Si -2.141 2.605 -1.143", "O -0.204 0.288 1.293", "Si 0.500 0.132 2.773", "H -1.379 0.158 -0.781", "O 2.559 -1.914 -0.114", "N -2.145 -1.821 0.197", "O 0.315 -3.468 -0.401", "O 0.963 0.058 -1.268", "O -0.244 -1.949 -2.639", "H 2.208 4.070 -0.639", "H 3.470 3.280 1.259", "H 1.200 4.042 1.551", "H -2.336 1.992 -2.479", "H -2.287 4.076 -1.263", "H -3.169 2.094 -0.206", "H -0.416 -0.680 3.607", "H 1.808 -0.562 2.667", "H 0.702 1.454 3.414", "H 2.110 -1.133 -0.512", "H 2.760 -1.649 0.796", "H -1.721 -0.673 -0.358", "H -1.371 -2.496 0.155", "H -2.949 -2.207 -0.303", "H 0.532 -4.410 -0.463", "H 1.170 -3.006 -0.213", "H -2.406 -1.669 1.173", "H -1.204 -1.863 -2.743", "H 0.411 -0.588 -1.778", "H -0.123 -2.608 -1.914"], "the products' complex": ["Si 1.474 -1.651 -3.197", "O 0.315 -1.344 -2.078", "Si -0.094 -0.588 -0.679", "O 1.113 0.475 -0.330", "Si 1.624 2.025 -0.502", "O -1.413 0.342 -1.079", "Si -2.113 0.872 -2.480", "H 3.186 -2.074 -0.166", "O -2.469 -1.311 2.098", "N 1.038 -0.736 2.660", "O -2.325 1.360 1.448", "O 0.017 1.899 2.759", "O -0.369 -1.559 0.531", "H 1.884 -3.073 -3.112", "H 0.914 -1.386 -4.545", "H 2.655 -0.783 -2.975", "H 0.478 2.964 -0.422", "H 2.291 2.195 -1.818", "H 2.593 2.322 0.577", "H -1.094 1.508 -3.352", "H -2.741 -0.259 -3.205", "H -3.145 1.866 -2.108", "H -1.705 -1.459 1.459", "H -3.225 -1.774 1.709", "H 2.046 -0.759 2.478", "H 2.624 -2.564 -0.015", "H 0.728 0.253 2.798", "H -2.060 1.206 0.520", "H -2.503 0.444 1.772", "H -0.849 1.757 2.296", "H -0.218 2.251 3.631", "H 0.841 -1.280 3.505", "H 0.504 -1.138 1.821"]}, "run_times": ["search by a learned potential (OrbMol-v2) plus a model of solvation (33 atoms): 852 s on 32 vCPUs (AMD EPYC).", "convergence of saddles, with the descents to their ends, by B3LYP-D4 in C-PCM water, in PySCF, 4 runs (33 atoms): 1,182 to 3,751 s each on 16 vCPUs (AMD EPYC, Intel Xeon).", "relaxation of the lowest candidates by B3LYP-D4 in C-PCM water, in PySCF, 3 runs (33 atoms): 531 to 767 s each on 16 vCPUs (AMD EPYC).", "vibrations by B3LYP-D4 in C-PCM water, in PySCF, 5 runs (33 atoms): 779 to 1,083 s each on 32 vCPUs (AMD EPYC).", "search by a learned potential (OrbMol-v2) plus a model of solvation, 3 runs (16 to 18 atoms): 213 to 433 s each on 16 vCPUs (AMD EPYC).", "relaxation of the lowest candidates by B3LYP-D4 in C-PCM water, in PySCF, 2 runs (17 to 18 atoms): 175 to 395 s each on 8 vCPUs (AMD EPYC).", "vibrations by B3LYP-D4 in C-PCM water, in PySCF, 2 runs (17 to 18 atoms): 191 to 315 s each on 16 vCPUs (AMD EPYC).", "relaxation of the lowest candidates by B3LYP-D4 in C-PCM water, in PySCF, 3 runs (2 to 16 atoms): 12 to 155 s each on 4 vCPUs (AMD EPYC).", "vibrations by B3LYP-D4 in C-PCM water, in PySCF, 3 runs (2 to 16 atoms): 4 to 267 s each on 4 vCPUs (AMD EPYC).", "search by a learned potential (OrbMol-v2) plus a model of solvation, 2 runs (2 to 3 atoms): 10 to 13 s each on 4 vCPUs (AMD EPYC).", "def2-TZVPD single points in PySCF, in four functionals in SMD water, and in ωB97M-V also in C-PCM and a vacuum, 5 runs (33 atoms): 558 to 780 s each on 8 vCPUs (AMD EPYC, Intel Xeon).", "def2-TZVPD single points in PySCF, in four functionals in SMD water, and in ωB97M-V also in C-PCM and a vacuum, 5 runs (2 to 18 atoms): 5 to 286 s each on 4 vCPUs (AMD EPYC)."]}